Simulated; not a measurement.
{"formula": "SrMgGe", "space_group": "Pnma", "property": "point defect", "of": {"defect": "V on Mg's site"}, "method": {"name": "r²SCAN supercell at one k-point, searched from several starting structures in PBEsol, corrected for its size, and set against HSE06's band edges", "program": "VASP 6.6.1, with our DFT code for the band edges and the permittivity, and pydefect 0.10.1 for the correction", "known_error": "Twenty-nine levels of Ti to Cu, nearly all in tetrahedral semiconductors, were 0.2 eV from measured ones on average, but both in gaps of over 3.5 eV were 0.8 too high; formation energies were 0.5 eV off for Schottky and Frenkel pairs, nearly all in halides, and a like calculation of neutral oxygen vacancies was 0.8 eV off."}, "notes": ["Charges from +3 to −3 were calculated, in a supercell of 48 atoms whose images lie 11.6 Å apart. There, at one mean-value k-point, away from Γ, VASP relaxed 39 defect structures with PBEsol, and then, with r²SCAN, the best at each charge that the defect held. A relaxation stops, often at its first step in the second functional, once it is predicted to gain under 4 meV more in the first or 8 meV in the second, and that gain is counted. One that runs out of steps may have up to 50 meV left. The size correction (after Kumagai and Oba) uses a static permittivity of 23 to 31 by axis, from our DFT code's perturbation theory with r²SCAN. That functional gives this crystal a direct gap of only 0.32 eV, so the permittivity is a rough one, from a coarse k-mesh that avoids the points of high symmetry.", "Aligned by the mean electrostatic potential, HSE06's valence-band top lies 0.12 eV below r²SCAN's, and its conduction-band bottom 0.02 eV below r²SCAN's, whose gap is 0.30 eV with the supercell's settings. Unless it is said below, a deep level stays put while those edges move, so its depth changes by that edge's shift.", "Where V has a partly filled d or f shell, its levels are less sure, since r²SCAN misplaces such a shell.", "The remaining notes are on the crystal's structure and ground state.", "A real form can lie above another if it is made at high pressure or temperature. DFT can also misrank two forms, as r²SCAN puts rutile above anatase, and hcp Co above bcc."], "caution": "Some of these results are doubtful; see the notes after them.", "structure": {"cell": {"a": 7.842, "b": 4.605, "c": 8.567}, "sites": [["Sr", "4c", 0.0151, 0.25, 0.1834], ["Mg", "4c", 0.1413, 0.25, 0.5629], ["Ge", "4c", 0.2803, 0.25, 0.8914]], "relaxed_in": "r²SCAN", "starting_structure": "a calculated one from the Materials Project"}, "values": {"host_band_gap_eV": 0.39, "stable_charges": [1, 0, -1], "transition_levels": [{"charges": "+1/0", "above_valence_band_eV": 0.0, "below_conduction_band_eV": 0.39}, {"charges": "0/-1", "above_valence_band_eV": 0.38, "below_conduction_band_eV": 0.01}], "formation_energy_with_fermi_level_at_valence_band_top_eV": {"+2": 1.54, "+1": 1.04, "0": 1.04, "-1": 1.42, "-2": 2.07}, "formation_energy_with_fermi_level_in_mid_gap_eV": 1.04, "growth_for_these_energies": {"favours_the_defect": "most", "chemical_potentials_from_elements_at_0_K_eV": {"V": -0.2, "Mg": -0.44}, "in_equilibrium_with": ["solid Sr₂Ge from the Materials Project", "solid SrGe from the Materials Project", "solid V₃Ge from the Materials Project"]}, "unpaired_electrons": {"+1": 2, "0": 3, "-1": 4}}, "ground_state": {"method": "r²SCAN", "program": "our DFT code", "energy_above_hull_meV_per_atom": 11, "magnetic_order": "none"}, "notes_on_the_results": {"notes": ["At a charge of +1, with two unpaired electrons and 83% of the atoms' spin on one V, it has 4 Ge at 2.64 to 2.95 Å, 2 Mg at 3.33 Å and 3 Sr at 3.39 to 3.43 Å, where Mg had 4 Ge at 2.80 to 3.02 Å, 2 Mg at 3.37 Å and 3 Sr at 3.40 Å. At a charge of 0, with three unpaired electrons and 86% of the atoms' spin on one V, it has 4 Ge at 2.69 to 3.07 Å, 2 Mg at 3.27 to 3.30 Å and 3 Sr at 3.36 to 3.39 Å, where Mg had 4 Ge at 2.80 to 3.02 Å, 2 Mg at 3.37 Å and 3 Sr at 3.40 Å. At a charge of −1, with four unpaired electrons and 85% of the atoms' spin on one V, it has 4 Ge at 2.69 to 3.08 Å, 2 Mg at 3.24 to 3.30 Å and 3 Sr at 3.33 to 3.39 Å, where Mg had 4 Ge at 2.80 to 3.02 Å, 2 Mg at 3.37 Å and 3 Sr at 3.40 Å.", "With the Fermi level at the valence-band top, the formation energy is 2.08 eV at a charge of +3 and 4.55 eV at −3. By these runs those charges are never stable, and in a larger cell the defect may not keep them.", "At a charge of +2, where it isn't stable, the last carriers may be the band's own, which only so small a cell holds near the defect. The level (+1/0) lies inside r²SCAN's own valence band, and would leave the gap if it moved with that edge to HSE06's. The level (+1/0) lies so near the valence-band top that the charge +1 may not be stable. The level (0/−1) lies so near the conduction-band bottom that the charge −1 may not be stable. Only the nearest neighbours are listed, so longer bonds may be left out.", "The remaining notes are on the crystal's structure and ground state.", "The crystal lies 11 meV per atom above another structure of this formula, one built by analogy with a form of BaMgGe, in space group P4/nmm.", "In r²SCAN, a gap as narrow as this crystal's is often half the real one, or less."]}, "run_times": {"this_property": ["Our DFT code, r²SCAN single point (12 atoms, 45 k-points): 9 s on 4 vCPUs (AMD EPYC).", "Our DFT code, HSE06 single point with band energies (12 atoms, 54 k-points, bands at 4 k-points): 85 s on 16 vCPUs (AMD EPYC).", "Our DFT code, r²SCAN single point with band energies (12 atoms, 72 k-points, bands at 4 k-points): 10 s on 4 vCPUs (AMD EPYC).", "Our DFT code, r²SCAN DFPT permittivity and Born charges with their ground state (12 atoms, 45 k-points): 1.7 min on 16 vCPUs (AMD EPYC).", "Our DFT code, r²SCAN DFPT Γ-point phonons with their ground state (12 atoms, 45 k-points): 11 min on 16 vCPUs (AMD EPYC).", "pydefect, finite-size charge corrections, 42 runs: 2 to 4 s each on 4 vCPUs, summing to 1.8 min.", "Its runs, timed or not, include those on the perfect crystal, and any on an element, but not those behind its hull of competing phases."]}}